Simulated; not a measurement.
{"formula": "Ba4SnP", "space_group": "C2/c", "property": "electric field gradients and quadrupole couplings", "method": {"name": "r²SCAN", "program": "dft", "known_error": "In our tests on 74 crystals, none a known magnet or with a U, 83 quadrupole couplings lay typically 10% from the measured ones, but small ones can be far off, and in four salts with nearly degenerate d orbitals Fe's Mössbauer splittings were mostly 1.6 to 3 times too large."}, "notes": ["The gradients are for atoms at rest. Vzz is the tensor's principal value of largest size. A coupling is the size of eQVzz/h, for the isotope's tabulated quadrupole moment Q (Stone, IAEA, INDC(NDS)-0833, 2021). A site's number counts its element's sites in the structure's order.", "Spin–orbit coupling is left out, which can move the gradients at and beside Sn. In our tests it moved some heavy elements' by next to nothing, and Bi's in Bi₂Se₃ by over half.", "The gradients are those of the magnetic state, whose order, uneven filling of the orbitals or slight distortion can give a site a gradient or an asymmetry that the structure's symmetry forbids. Where it makes a site's atoms differ, the largest is given. An NQR line leaves out the hyperfine field of that order, which would split it."], "caution": "Some of these results are doubtful; see the notes after them.", "values": {"sites": {"Ba1": {"Vzz_1e21_V_per_m2": 13.1, "asymmetry": 0.9, "Vzz_axis": "at 76° to its shortest bond (to P)", "isotope": "137Ba", "quadrupole_coupling_size_MHz": 74.6, "highest_NQR_line_MHz": 42.1}, "Ba2": {"Vzz_1e21_V_per_m2": -9.73, "asymmetry": 0.65, "Vzz_axis": "at 18° to its shortest bond (to P)", "isotope": "137Ba", "quadrupole_coupling_size_MHz": 55.5, "highest_NQR_line_MHz": 29.7}, "Sn": {"Vzz_1e21_V_per_m2": 4.96, "asymmetry": 0.77}, "P": {"Vzz_1e21_V_per_m2": 1.57, "asymmetry": 0.36}}}, "structure": {"cell": {"a": 10.456, "b": 16.767, "c": 8.075, "beta": 126.56}, "sites": [["Ba", "8f", 0.1365, 0.2014, 0.1369], ["Ba", "8f", 0.2389, 0.4646, 0.2688], ["Sn", "4e", 0, 0.6341, 0.25], ["P", "4e", 0, 0.0576, 0.25]], "relaxed_in": "r²SCAN", "starting_structure": "a calculated one from the Alexandria database"}, "ground_state": {"method": "r²SCAN", "program": "dft", "energy_above_hull_meV_per_atom": 68, "magnetic_order": "ferromagnetic", "kind_of_order_is_decided_in_this_method": false}, "notes_on_the_results": {"notes": ["At Sn and P, a coarser mesh of k-points may change the gradient by up to a quarter, or by 0.04 × 10²¹ V/m² where it is small.", "Where the asymmetry is near 1, Vzz's sign and axis say little.", "The remaining notes are on the crystal's structure and ground state.", "The magnetic order is undecided, since a rougher run with opposed spins, which are slight within the atomic spheres, ended near or below parallel spins and wasn't followed up. DFT often gives a metal weak moments that the real one lacks, so this one's may not be real."]}, "run_times": {"this_property": ["r²SCAN single point with electric field gradients, 2 runs (12 atoms, spin-polarised): 2.9 min (320 k-points) and 3.8 min (175 k-points) on 16 vCPUs (Intel Xeon)."]}}